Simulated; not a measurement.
{"formula": "ZnCoAs2O7", "space_group": "P2_1/c", "property": "orbital make-up of the electronic states", "method": {"name": "r²SCAN+U (U = 2.3 eV on Co), with Löwdin's projections of the states", "program": "our DFT code", "known_error": "In our tests on eleven compounds of Cr to Ni, VASP's U, which acts on other orbitals than our DFT code's, gave the d states 1 to 9 points more of the valence edge, in one made the lowest empty state another band's, and moved the d states' centre up by up to 0.4 eV and the anion's p down by up to 0.6 in the five where those were compared, while another choice of orbitals often changes a share by 10 to 60% of itself."}, "notes": ["Our DFT code projects the states on free atoms' orbitals, made orthogonal by Löwdin's method, and our own script averages over energy, so counts and shares are approximate.", "A shell's centre is the mean energy of the middle 80% of its filled states, over all its element's atoms, and its marks are the means around their 10% and 90% points. Its count includes its share of the bonds, so a formally empty shell has one too.", "What a shell has below the lowest energy that is counted, as in the 2s bands of N, O and F, is left out, so its count can be short.", "In our tests against measurement (in arXiv:1505.05245 and arXiv:2007.11150), r²SCAN put the d states of Zn and Cd 1.6 to 3.2 eV too high.", "Energies are from the valence-band top, and states are counted down to −12 eV, or −17 for Zn 3d and As 4s. A shell may have gaps between its marks, so its centre is a mean and needn't be a level. Weight in a distant band can pull a mark far out, and the centre too.", "The U lowers the filled states of the shell that it acts on and raises the empty ones, so these figures depend on its size.", "The shares of the highest filled and the lowest empty state are means over any states that are degenerate with them. Those within 0.3 eV can differ, since a flatter band nearby can outweigh that state.", "The remaining notes are on the crystal's structure and ground state.", "In our tests on oxides, the gap in r²SCAN with a U missed measured ones by 0.5 eV on average, and was about as often too wide as too narrow.", "r²SCAN+U can choose the wrong magnetic order, or give one to a crystal that really has none."], "caution": "Some of these results are doubtful; see the notes after them.", "values": {"filled_shells": {"Zn 3d": {"electrons_per_atom": 9.9, "centre_eV": -4.47, "lower_mark_eV": -5.7, "upper_mark_eV": -2.5}, "Co 3d": {"electrons_per_atom": 7.2, "centre_eV": -2.33, "lower_mark_eV": -5.2, "upper_mark_eV": -0.1}, "As 4s": {"electrons_per_atom": 0.5, "centre_eV": -9.59, "lower_mark_eV": -10.9, "upper_mark_eV": -6.0}, "As 4p": {"electrons_per_atom": 1.2, "centre_eV": -5.67, "lower_mark_eV": -8.0, "upper_mark_eV": -2.8}, "O 2p": {"electrons_per_atom": 5.1, "centre_eV": -3.36, "lower_mark_eV": -7.1, "upper_mark_eV": -1.1}}, "shares_within_0.3_eV_of_the_valence_band_top_percent": {"Co 3d": 67, "O 2p": 30, "As 4p": 1, "the rest": 2}, "shares_within_0.3_eV_of_the_conduction_band_bottom_percent": {"As 4s": 25, "O 2p": 14, "Co 3d": 1, "As 4p": 1, "the rest": 58}, "shares_of_the_highest_filled_state_percent": {"Co 3d": 61, "O 2p": 37, "the rest": 1}, "shares_of_the_lowest_empty_state_percent": {"As 4s": 25, "O 2p": 12, "the rest": 63}}, "structure": {"cell": {"a": 7.208, "b": 8.535, "c": 9.576, "beta": 114.49}, "sites": [["Zn", "4e", 0.2312, 0.0676, 0.1157], ["Co", "4e", 0.3047, 0.0568, 0.6706], ["As", "4e", 0.0468, 0.7384, 0.7309], ["As", "4e", 0.48, 0.7314, 0.0366], ["O", "4e", 0.0208, 0.5926, 0.6064], ["O", "4e", 0.0928, 0.59, 0.1723], ["O", "4e", 0.1486, 0.2437, 0.7168], ["O", "4e", 0.2436, 0.6735, 0.9007], ["O", "4e", 0.3615, 0.2418, 0.5518], ["O", "4e", 0.4569, 0.5977, 0.6146], ["O", "4e", 0.4786, 0.0794, 0.3428]], "relaxed_in": "r²SCAN+U (U = 2.3 eV on Co)", "starting_structure": "a calculated one from the Materials Project"}, "ground_state": {"method": "r²SCAN+U", "program": "our DFT code", "energy_above_hull_meV_per_atom": 17, "magnetic_order": "antiferromagnetic"}, "notes_on_the_results": {"notes": ["The rest of the states lies in shells that aren't named, such as most elements' outer s, or in no orbital, as between the atoms. At the conduction-band bottom it is so large that the named shells are a poor description. Most metals' empty p shells aren't projected on, so their neighbours' counts and shares take in part of that weight.", "The remaining notes are on the crystal's structure and ground state.", "The electrons with a U may settle in several states, and this is the lowest that a search found in this cell."]}, "run_times": {"this_property": ["Our DFT code, r²SCAN+U single point with density of states (44 atoms, 36 k-points, 392-point k-mesh for the density of states, spin-polarised): 9.4 min on 16 vCPUs (AMD EPYC)."]}}